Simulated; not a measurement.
{"formula": "Mg5CoO6", "space_group": "C2/m", "property": "lattice thermal conductivity", "of": {"temperature_K": 600}, "method": {"name": "the phonons' Boltzmann equation with three-phonon, four-phonon and isotope scattering but none by spins, and wave-like tunnelling between branches, on forces from r²SCAN+U", "program": "The DFT code, phono3py 4.13 and FourPhonon 1.3, with our own scripts for the force constants", "known_error": "In our test of r²SCAN near 300 K on 44 crystals that are bonded in three dimensions, it lay typically 13% above single crystals' measured values and 50% above polycrystals', and one in ten was off by a factor of 2. None of those was a metal or a magnet, or held hydrogen."}, "notes": ["The conductivity is a mean over directions, for the perfect lattice as it is at 0 K, whether or not that survives to this temperature.", "The force constants were fitted to the forces in 58 randomly displaced supercells, with Born charges found by perturbation theory with PBEsol+U, on the crystal as relaxed in that, with a U of 3.32 eV on Co.", "The forces are those of the antiferromagnetic state that was calculated, at 0 K. Heat that the spins carry is left out, and so is their scattering of phonons. That scattering would lower the lattice's part, above all where the spins are disordered. In our test at 300 K, MnF₂, MnO and MnTe, and NiO and Fe₂O₃ with a U, came out at 0.7 to 1.4 times their measured conductivities, but Cr₂O₃ at 3.4 times.", "The strongest bonds set the cubic forces' share, which says little of a loosely held atom.", "The carriers' medians are weighted by the heat that each mode carries, and that of the free path needn't be the product of the other two. These medians follow whichever modes still carry the heat, so more scattering can raise them.", "Branches are counted from the lowest at each wavevector.", "The phonons' mesh has 810 wavevectors, and a listed mode's share of the heat is that of all its equivalent wavevectors together. The modes nearest Γ also stand for the longer waves that the mesh misses, so their shares, and those of the lowest frequencies, depend on the mesh.", "Tunnelling between branches is in the conductivity, and is left out of the shares of the heat and of the medians.", "This cell is nearly made up of copies of a smaller one, whose branches it folds together, so tunnelling's share isn't settled. In our test, on structures that a learned potential relaxed and with its forces, practically pure MgO, Si and AlN in cells of 16 to 64 atoms got 11 to 25% less conductivity than in their own cells, and up to 22% of it counted as tunnelling, against under 1%.", "The crystal is taken as perfectly ordered, and any mixing of its elements on one kind of site, as in a solid solution, would usually lower the conductivity, and greatly if their masses differ widely.", "An element's sites are numbered in the order in which the structure lists them.", "The heat capacity and the diffusivity too are the vibrations' alone.", "Wavevectors q are in the reciprocal axes of the conventional cell.", "The remaining notes are on the crystal's structure and ground state.", "In our tests on oxides, the gap in r²SCAN with a U missed measured ones by 0.5 eV on average, and was about as often too wide as too narrow.", "r²SCAN+U can choose the wrong magnetic order, or give one to a crystal that really has none."], "structure": {"cell": {"a": 5.159, "b": 8.944, "c": 5.165, "beta": 109.53}, "sites": [["Mg", "2a", 0, 0, 0], ["Mg", "4g", 0, 0.3346, 0], ["Mg", "4h", 0, 0.1674, 0.5], ["Co", "2d", 0, 0.5, 0.5], ["O", "4i", 0.2467, 0, 0.7537], ["O", "8j", 0.2473, 0.1688, 0.2478]], "relaxed_in": "r²SCAN+U (U = 2.3 eV on Co)", "starting_structure": "a calculated one from the Alexandria database"}, "values": {"conductivity_W_per_m_K": 11, "conductivity_by_axis_W_per_m_K": {"a": 12, "b": 11, "c": 12}, "principal_conductivities_W_per_m_K": [11, 11, 12], "isotopically_pure_conductivity_W_per_m_K": 11, "conductivity_in_100_nm_grains_W_per_m_K": 7.7, "conductivity_by_axis_within_one_100_nm_grain_W_per_m_K": {"a": 8.2, "b": 7.2, "c": 7.9}, "frequency_below_which_heat_is_carried_in_100_nm_grains_cm-1": {"50%": 162, "90%": 424}, "percent_of_heat_by_the_lowest_three_branches_in_100_nm_grains": 58, "lattice_thermal_diffusivity_mm2_per_s": 2.7, "isochoric_heat_capacity_MJ_per_m3_K": 4.1, "heat_carriers": {"median_free_path_nm": 27, "median_speed_km_per_s": 5.3, "median_lifetime_ps": 4.5, "percent_of_heat_capacity_that_carries_half_the_heat": 0.56}, "frequency_below_which_heat_is_carried_cm-1": {"50%": 112, "90%": 379}, "percent_of_heat_by_frequency_cm-1": {"0 to 50": 7, "50 to 100": 38, "100 to 150": 18, "150 to 200": 8, "200 to 250": 2, "250 to 300": 6, "300 to 350": 8, "350 to 400": 4, "400 to 450": 3, "450 to 500": 3, "over 500": 2}, "percent_of_heat_by_branch": {"1": 14, "2": 40, "3": 18, "4": 1, "5": 1, "6": 2, "7 to 36": 25}, "modes_that_carry_the_most_heat": [{"branch": 2, "at": "q = (0, 1/5, 0)", "equivalent_wavevectors": 2, "frequency_cm-1": 44, "speed_km_per_s": 5.8, "lifetime_ps": 96, "percent_of_heat": 5.5}, {"branch": 2, "at": "q = (1/9, 0, −1/9)", "equivalent_wavevectors": 2, "frequency_cm-1": 52, "speed_km_per_s": 5.8, "lifetime_ps": 68, "percent_of_heat": 3.8}, {"branch": 2, "at": "q = (0, 1/5, 1/9)", "equivalent_wavevectors": 4, "frequency_cm-1": 62, "speed_km_per_s": 5.8, "lifetime_ps": 38, "percent_of_heat": 3.5}, {"branch": 2, "at": "q = (1/9, 1/5, 0)", "equivalent_wavevectors": 4, "frequency_cm-1": 62, "speed_km_per_s": 5.7, "lifetime_ps": 38, "percent_of_heat": 3.5}, {"branch": 1, "at": "q = (1/9, 0, −1/9)", "equivalent_wavevectors": 2, "frequency_cm-1": 52, "speed_km_per_s": 5.7, "lifetime_ps": 62, "percent_of_heat": 3.4}, {"branch": 3, "at": "q = (0, 0, 1/9)", "equivalent_wavevectors": 2, "frequency_cm-1": 71, "speed_km_per_s": 9.2, "lifetime_ps": 23, "percent_of_heat": 3.2}, {"branch": 3, "at": "q = (1/9, 0, 0)", "equivalent_wavevectors": 2, "frequency_cm-1": 71, "speed_km_per_s": 9.2, "lifetime_ps": 20, "percent_of_heat": 2.8}, {"branch": 3, "at": "q = (0, 1/5, 0)", "equivalent_wavevectors": 2, "frequency_cm-1": 68, "speed_km_per_s": 8.9, "lifetime_ps": 14, "percent_of_heat": 1.9}], "heat_capacity_weighted_anharmonic_linewidth_percent_of_frequency": 2.4, "cubic_forces_at_classical_thermal_displacements_percent_of_harmonic": 18, "four_phonon_percent_of_heat_carrying_phonons_scattering": 13, "tunnelling_percent_of_conductivity": null}, "ground_state": {"method": "r²SCAN+U", "program": "dft", "energy_above_hull_meV_per_atom": 2, "magnetic_order": "antiferromagnetic"}, "notes_on_the_results": {"notes": ["The direction of the lowest principal value lies 29° from the normal to a and b.", "The conductivity would be 17% higher without four-phonon scattering, and unchanged in the relaxation-time approximation.", "Our own correction for the longest sound waves, which phono3py's mesh samples poorly, gives 13% of the conductivity.", "The grains' walls are taken to scatter every phonon. The conductivity in grains includes 1.2 W/(m K) of tunnelling, which was calculated again with the walls' scattering added to the modes' widths. The values by axis within one grain include tunnelling.", "Tunnelling isn't calculated again for the mean values without four-phonon scattering and with one isotope of each element, but is held at 1.2 W/(m K).", "By the fitted force constants, the lowest optical mode at Γ is 216 cm⁻¹, with 67% of its kinetic energy on Co and 27% on Mg (20% on Mg2); and the lowest mode of the waves that double the cell, at q = (0, 0, 1/2), is 153 cm⁻¹, moving the atoms mostly along a, with 60% of its kinetic energy on Co, 24% on Mg (24% on Mg3) and 15% on O (10% on O2). A mode can be low because its atoms are heavy, so these shares needn't show which atom is held most loosely.", "A separate calculation of its harmonic spectrum, by frozen waves, found no imaginary mode at its own wavevectors."]}, "run_times": {"this_property": ["Drawing of randomly displaced supercells: 3 s on 4 vCPUs (AMD EPYC).", "r²SCAN+U single point, 62 runs (spin-polarised): from 24 s (72 atoms, 6 k-points) to 4.3 min (96 atoms, 2×2×2 k-mesh) on 16 vCPUs (AMD EPYC), summing to 68 min.", "PBEsol+U single point, 4 runs (24 atoms, spin-polarised): from 11 s (30 k-points, light settings) to 15 s (45 k-points) on 4 vCPUs (AMD EPYC), summing to 53 s.", "PBEsol+U single point (24 atoms, 196 k-points, spin-polarised): 18 s on 16 vCPUs (AMD EPYC).", "PBEsol+U search for the lowest filling of the orbitals, 2 runs (24 atoms, 12 k-points, spin-polarised, light settings): 8 to 50 s each on 4 vCPUs (AMD EPYC).", "PBEsol+U relaxation (24 atoms, 45 k-points, spin-polarised, 5 steps): 12 s on 16 vCPUs (AMD EPYC).", "PBEsol+U single point with band energies, 2 runs (24 atoms, 196 k-points, spin-polarised): 21 s (bands at 15 k-points) and 24 s (bands at 80 k-points) on 16 vCPUs (AMD EPYC).", "PBEsol+U DFPT permittivity and Born charges with their ground state (24 atoms, 75 k-points, further k-points of its own for the field's response, spin-polarised): 2.1 min on 16 vCPUs (AMD EPYC).", "phono3py and FourPhonon, phonon Boltzmann transport with three-phonon scattering and randomly sampled four-phonon processes, after a fit of force constants to given forces (12 atoms, 810 three-phonon q-points): 7.3 min on 16 vCPUs (AMD EPYC).", "Together these used 21 vCPU-hours."]}}